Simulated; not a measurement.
{"formula": "PrPd2Si2", "space_group": "I4/mmm", "property": "surface energy and work function", "of": {"face": "(1 0 3)", "termination": "Pd, with Si at 0.29 Å beneath it as cut"}, "method": {"name": "r²SCAN on a slab", "program": "our DFT code", "known_error": "In our r²SCAN tests, work functions were 0.2 eV too low on average and up to 0.7 (37 faces of 16 crystals), and five elements' mean surface energies within 21% of measurement; compounds' are untested."}, "notes": ["The surface stress is rough: in our test on one face of a metal, it went from 0.8 to 1.9 N/m with the mesh and the thickness.", "The slab is bare and stoichiometric. A learned potential (PET-OMat) chose its cut and starting positions, from which r²SCAN relaxed it. A reconstruction may have been missed, and no other thickness was tried.", "The remaining notes are on the crystal's structure and ground state.", "Pr is calculated as trivalent, with its 4f electrons held in the core, so their moment and levels are left out. Its PAW file is pslibrary's, regenerated with an added f projector that was set by agreement with VASP."], "values": {"surface_energy_J_per_m2": 1.27, "work_function_eV": 3.88, "tensile_surface_stress_averaged_over_directions_N_per_m": 0.9, "outer_atoms_move_out_from_slab_middle_A": {"Pd": -0.28}}, "structure": {"cell": {"a": 4.245, "c": 9.927}, "sites": [["Pr", "2a", 0, 0, 0], ["Pd", "4d", 0, 0.5, 0.25], ["Si", "4e", 0, 0, 0.3793]], "relaxed_in": "r²SCAN", "starting_structure": "a calculated one from the Materials Project", "slab": {"atoms": 30, "thickness_A": 15.7, "surface_cell": {"a": 4.25, "b": 8.35, "gamma": 104.7}}}, "ground_state": {"method": "r²SCAN", "program": "our DFT code", "energy_above_hull_meV_per_atom": 0, "magnetic_order_without_4f_moments": "none"}, "notes_on_the_results": {"notes": ["The cut breaks 17.5 Pr–Pd (3.27 Å), 11.7 Pr–Si (3.23 Å), 5.8 Pd–Pd (3.00 Å), 5.8 Pd–Si (2.48 Å) and 2.9 Si–Si (2.40 Å) bonds per nm², for the two new faces together."]}, "run_times": {"this_property": ["The learned potential PET-OMat, first guess at the structure, which DFT may not use (5 atoms): 8 s on 4 vCPUs (Intel Xeon).", "The learned potential PET-OMat, screening and relaxations of candidate slabs, 3 runs (at most 112 atoms): from 35 s (1 face) to 3.4 min (13 faces) on 16 vCPUs (AMD EPYC), summing to 4.6 min.", "Our DFT code, r²SCAN relaxation in a fixed cell (30 atoms, 45 k-points, cell with vacuum, 5 steps): 5 s on one H100 GPU.", "Our DFT code, r²SCAN relaxation in a fixed cell, 4 runs (cell with vacuum): from 13 s (15 atoms, 81 k-points, 4 steps) to 57 s (30 atoms, 45 k-points, 4 steps) on 16 vCPUs (AMD EPYC), summing to 2.7 min.", "Our DFT code, r²SCAN single point, 6 runs: from 34 s (10 atoms, 1,190 k-points) to 74 s (40 atoms, 70 k-points, cell with vacuum) on 16 vCPUs (AMD EPYC), summing to 4.8 min.", "Our DFT code, r²SCAN single point, 4 runs: from 36 s (5 atoms, 2,873 k-points) to 54 s (5 atoms, 2,275 k-points) on 4 vCPUs, summing to 2.9 min.", "Together these used 3.4 vCPU-hours and 5 s of an H100.", "These runs were for 5 cuts of its faces together."]}}